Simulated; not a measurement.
{"formula": "Sr2Cu4GaSi3", "space_group": "P-4m2", "property": "relaxed structure and formation energy", "method": {"name": "r²SCAN", "program": "dft", "known_error": "On alloys and other crystals with few anions or none in our tests, it missed measured formation enthalpies by 0.05 eV per atom and volumes by 1.5% on average. Its competing phases and elements may have used any of our builds. Put on one zero, their energies agreed within 0.13 meV per atom in nine of ten, but about one magnetic run in fifty ended in another state."}, "notes": ["A learned potential took the relaxation's first steps, and DFT finished it. No distortion of lower symmetry was looked for, except any that an order of spins or orbitals brings, so the crystal may be unstable against one.", "The hull is built from a list of measured and predicted phases of these elements, in the same method. Most of those were relaxed by a learned potential and then loosely by DFT, which in a few left the potential's cell as it was.", "In our tests the cohesive energies of 22 transition metals missed by 0.4 eV per atom on average, and a compound carries its elements' errors in proportion.", "The states at the Fermi level are averaged over about 0.1 eV.", "A label such as Cu1 counts that element's sites, in the structure's order.", "The formation energy is relative to fcc Sr (ferromagnetic in r²SCAN, unlike the real metal; the moments lower that metal by about 8 meV per Sr atom), fcc Cu, α-Ga and diamond Si.", "Our list of phases has no other structure of this formula, so none was compared."], "structure": {"cell": {"a": 4.165, "c": 10.097}, "sites": [["Sr", "2g", 0, 0.5, 0.2452], ["Cu", "1a", 0, 0, 0], ["Cu", "1b", 0.5, 0.5, 0], ["Cu", "2g", 0, 0.5, 0.633], ["Ga", "1c", 0.5, 0.5, 0.5], ["Si", "1d", 0, 0, 0.5], ["Si", "2g", 0, 0.5, 0.8775]], "relaxed_in": "r²SCAN", "before_relaxation": {"source": "a calculated one from the Alexandria database", "space_group": "P-4m2", "cell": {"a": 4.22, "c": 10.055}, "sites": [["Sr", "2g", 0, 0.5, 0.2446], ["Cu", "1a", 0, 0, 0], ["Cu", "1b", 0.5, 0.5, 0], ["Cu", "2g", 0, 0.5, 0.634], ["Ga", "1c", 0.5, 0.5, 0.5], ["Si", "1d", 0, 0, 0.5], ["Si", "2g", 0, 0.5, 0.8788]]}}, "values": {"formation_energy_eV_per_atom": -0.334, "energy_above_hull_meV_per_atom": 57, "cohesive_energy_eV_per_atom": 3.93, "band_gap_eV": 0.0, "states_at_fermi_level_per_eV_per_atom": 0.39, "unenhanced_sommerfeld_coefficient_mJ_per_K2_per_mol_of_atoms": 0.91, "density_g_per_cm3": 5.53, "volume_Å3_per_atom": 17.52, "magnetic_order": "none", "dimensions_of_bonding": 3, "is_polar": false, "nearest_neighbours_Å": {"Cu–Si": 2.42, "Cu–Ga": 2.48, "Sr–Cu": 3.19}, "neighbours": {"Sr": "8 Cu (4 at 3.19 and 4 at 3.24 Å), 6 Si (4 at 3.20 and 2 at 3.31 Å) and 2 Ga at 3.31 Å [1 more Si at 3.71 Å]", "Cu1 and Cu2": "4 Si at 2.42 Å, 4 Cu at 2.95 Å and 4 Sr at 3.24 Å", "Cu3": "3 Si (1 at 2.47 and 2 at 2.48 Å), 2 Ga at 2.48 Å and 4 Sr at 3.19 Å", "Ga": "4 Cu at 2.48 Å, 4 Si at 2.95 Å and 4 Sr at 3.31 Å [distorted cuboctahedron]", "Si1": "4 Cu at 2.48 Å, 4 Ga at 2.95 Å and 4 Sr at 3.31 Å [distorted cuboctahedron]", "Si2": "5 Cu (4 at 2.42 and 1 at 2.47 Å) and 4 Sr at 3.20 Å [1 more Sr at 3.71 Å]"}, "shortest_distances_of_other_pairs_Å": {"Si–Si": 3.85}, "lowest_mixture_of_other_formulas": [{"formula": "SrCu9Si4", "space_group": "I4/mcm", "share_of_atoms": 0.42, "formation_energy_eV_per_atom": -0.243, "structure_is_from": "the Materials Project"}, {"formula": "Sr2CuSi3", "space_group": "Fmmm", "share_of_atoms": 0.36, "formation_energy_eV_per_atom": -0.549, "structure_is_from": "OQMD"}, {"formula": "SrGa2", "space_group": "P6/mmm", "share_of_atoms": 0.15, "formation_energy_eV_per_atom": -0.602, "structure_is_from": "the Materials Project"}, {"formula": "Cu", "share_of_atoms": 0.07}], "energy_above_that_mixture_meV_per_atom": 57}, "notes_on_the_results": {"notes": ["No lower state came from starting with parallel or opposed spins."]}, "run_times": {"relaxation_and_ground_state": ["The learned potential PET-MAD, first guess at the structure, which DFT may not use (10 atoms): 9 s on 4 vCPUs (AMD EPYC).", "r²SCAN single point, 11 runs: from 8 s (10 atoms, 196 k-points, light settings) to 47 s (20 atoms, 98 k-points, spin-polarised, light settings) on 4 vCPUs (AMD EPYC), summing to 3.7 min.", "r²SCAN single point (20 atoms, 108 k-points, spin-polarised, light settings): 27 s on 16 vCPUs (AMD EPYC).", "r²SCAN relaxation, 2 runs (10 atoms, 4 steps): 10 s (256 k-points) and 12 s (486 k-points) on 16 vCPUs (AMD EPYC).", "r²SCAN single point with band energies (10 atoms, 256 k-points, bands at 126 k-points): 11 s on 16 vCPUs (AMD EPYC).", "Together these used 31 vCPU-minutes."]}}